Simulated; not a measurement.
{"formula": "SrMo2O4(AsO4)2", "space_group": "P2_1/c", "property": "dielectric response", "method": {"name": "r²SCAN perturbation theory, at 0 K", "program": "dft", "known_error": "In our tests against measurements, in r²SCAN, electronic permittivities under 5, in transition metals' compounds, were typically 10% off (4 crystals), and static ones under 20 were 4% off (85, mostly measured at room temperature)."}, "notes": ["The indices and the reflectance, at normal incidence, hold well below the gap and above the vibrations, and the polarisability is by Clausius and Mossotti's relation. A single permittivity is a mean over directions, and the single index and the reflectance follow from the mean electronic permittivity. The principal indices are listed lowest first, and the birefringence is their spread.", "Tensors have x along a and y in the plane of a and b, and a Born tensor is that of the atom at its site's listed position, with a row for each direction of the field. An element's sites are numbered in the structure's order.", "The listed frequencies are harmonic, at Γ and transverse, with each degenerate set given once. Stability away from Γ wasn't calculated.", "The remaining notes are on the crystal's structure and ground state.", "In a wide-gap oxide of Ti, V, Nb, Ta, Mo or W, the gap in r²SCAN is typically 0 to 15% below the measured edge of absorption, by our tests."], "values": {"static_permittivity": 12.5, "electronic_permittivity": 3.54, "ionic_permittivity": 9.0, "refractive_index": 1.88, "principal_refractive_indices": [1.781, 1.886, 1.974], "birefringence": 0.194, "reflectance_below_the_gap": 0.094, "electronic_polarisability_Å3_per_formula_unit": 26.1, "static_permittivity_tensor": [[15.0, 0, 0.6], [0, 10.9, 0], [0.6, 0, 11.8]], "electronic_permittivity_tensor": [[3.9, 0, -0.02], [0, 3.17, 0], [-0.02, 0, 3.56]], "born_charges_e": [{"site": "Sr", "mean": 2.93, "tensor": [[2.28, 0.17, -0.11], [0.14, 3.28, 0.12], [-0.45, -0.17, 3.22]]}, {"site": "Mo", "mean": 5.34, "tensor": [[6.61, 0.23, -0.37], [0.14, 4.09, 0.63], [0.14, 0.87, 5.34]]}, {"site": "As", "mean": 4.07, "tensor": [[5.34, -0.26, 0.21], [0.08, 2.92, -1.07], [-0.19, 0.06, 3.95]]}, {"site": "O1", "mean": -1.99, "tensor": [[-3.71, 0.24, -0.03], [0.55, -1.19, -0.07], [-0.04, 0.03, -1.06]]}, {"site": "O2", "mean": -1.34, "tensor": [[-0.89, 0.37, -0.14], [0.38, -1.95, 0.65], [-0.25, 0.89, -1.18]]}, {"site": "O3", "mean": -1.92, "tensor": [[-1.39, 0.28, 0.09], [0.14, -1.31, 0.2], [0.08, 0.04, -3.05]]}, {"site": "O4", "mean": -2.0, "tensor": [[-1.33, 0.06, -0.19], [-0.09, -2.66, 1.15], [-0.09, 1.09, -2.01]]}, {"site": "O5", "mean": -1.39, "tensor": [[-0.91, -0.03, 0.28], [0.01, -0.61, -0.13], [0.41, -0.21, -2.65]]}, {"site": "O6", "mean": -2.24, "tensor": [[-4.86, -0.37, 0.23], [-0.62, -0.92, -0.09], [0.16, 0.06, -0.94]]}], "infrared_active_frequencies_cm-1": [56, 60, 66, 80, 89, 97, 105, 127, 139, 146, 154, 156, 169, 179, 199, 206, 207, 227, 229, 255, 263, 267, 281, 291, 318, 323, 339, 381, 388, 391, 396, 405, 416, 426, 429, 451, 451, 507, 523, 768, 770, 771, 803, 833, 849, 874, 875, 913, 920, 980, 982], "permittivity_that_each_adds": [0.48, 0.02, 0.7, 0.93, 0.19, 0.29, 0.5, 0.02, 0.14, 0.08, 0.13, 0.03, 0.0, 0.37, 0.01, 0.0, 0.1, 0.15, 0.72, 2.11, 0.0, 0.0, 0.05, 0.08, 0.0, 0.1, 0.0, 0.11, 0.03, 0.06, 0.01, 0.14, 0.08, 0.01, 0.24, 0.04, 0.01, 0.12, 0.05, 0.12, 0.39, 0.01, 0.21, 0.01, 0.0, 0.02, 0.03, 0.06, 0.02, 0.02, 0.01], "other_optical_frequencies_cm-1": [74, 79, 94, 114, 126, 133, 135, 146, 152, 159, 164, 174, 184, 189, 209, 231, 232, 240, 269, 278, 284, 298, 370, 371, 374, 386, 392, 397, 425, 433, 436, 448, 458, 462, 495, 511, 767, 769, 772, 790, 808, 845, 869, 874, 915, 939, 971, 1000], "highest_polar_longitudinal_frequency_cm-1": 1001}, "structure": {"cell": {"a": 6.581, "b": 6.876, "c": 10.543, "beta": 91.63}, "sites": [["Sr", "2a", 0, 0, 0], ["Mo", "4e", 0.2517, 0.0454, 0.6647], ["As", "4e", 0.2428, 0.041, 0.3454], ["O", "4e", 0.0477, 0.6198, 0.8405], ["O", "4e", 0.2125, 0.6787, 0.0963], ["O", "4e", 0.2243, 0.185, 0.4728], ["O", "4e", 0.2432, 0.1474, 0.2016], ["O", "4e", 0.2575, 0.5102, 0.3222], ["O", "4e", 0.4615, 0.5899, 0.8603]], "relaxed_in": "r²SCAN", "starting_structure": "a calculated one from the Materials Project"}, "ground_state": {"method": "r²SCAN", "program": "dft", "energy_above_hull_meV_per_atom": 23, "magnetic_order": "none"}, "notes_on_the_results": {"notes": ["Of the 9.00 that the ions add to the mean permittivity, 2.11 comes from the vibration at 255 cm⁻¹ (kinetic energy 69% O and 27% Mo), 0.93 from that at 80 cm⁻¹ (80% Sr and 10% O) and 0.72 from that at 229 cm⁻¹ (51% O, 33% Mo and 16% As). The lowest vibration that adds 0.1 or more is at 56 cm⁻¹ (36% Mo, 27% O, 26% Sr and 12% As), and adds 0.48. The polar vibrations' mean frequency, weighted by what each adds and taken over inverse squares, is 117 cm⁻¹.", "The lowest optical vibration's kinetic energy is 36% Mo, 27% O, 26% Sr and 12% As, and the highest one's 87% O and 10% Mo.", "The structure's symmetry forbids piezoelectricity."]}, "run_times": {"this_property": ["r²SCAN DFPT Γ-point phonons, permittivity and Born charges with their ground state (34 atoms, 24 k-points, further k-points of its own for the field's response): 2.2 min on 16 vCPUs (AMD EPYC)."]}}